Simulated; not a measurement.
{"formula": "TlNp(SO4)2", "space_group": "C2/m", "property": "effective masses", "method": {"name": "r²SCAN without spin–orbit coupling or phonons, as the bare bands' conductivity masses, averaged over each edge's carriers at 300 K", "program": "The DFT code and BoltzTraP2 26.3.1"}, "notes": ["A carrier's mass is the harmonic mean over directions.", "The distance to the next band is the least at one k-point, among the states within 0.1 eV of the edge.", "A density-of-states mass is that of one band with both spins which would hold as many carriers.", "The moments are held in their order, which a real crystal may have lost at 300 K. Another order, even of nearly the same energy, can halve or double a heavy mass.", "Values are capped at 50 mₑ. A heavier mass is only rough, and the interpolation's noise can make it far too light.", "In reality an actinide's 5f bands are much changed by spin–orbit coupling and by correlation, which are left out, so the figures for any edge that is made of them are only a rough guide.", "Coordinates of k are in the reciprocal axes of the conventional cell.", "The remaining notes are on the crystal's structure and ground state.", "A partly filled 5f shell has several states in r²SCAN, and a calculation can end in one that is up to 0.1 eV per atom above the lowest, with another gap and another ranking of the magnetic orders. An order of the 5f electrons can distort a crystal far more here than it really does: in our tests it strained a cubic one by 3.5%.", "The ground state's moments on neptunium are the spins alone, without the orbital moments that spin–orbit coupling brings. The real moments on neptunium, and their order, may be quite different, or they may vanish.", "r²SCAN puts the filled 5f levels of neptunium too high and the empty ones too low, so the real gap may be much wider than r²SCAN's, as it was by 1.5 to 2 eV in our tests of three dioxides.", "r²SCAN can choose the wrong magnetic order, or give one to a crystal that really has none."], "caution": "Some of these results are doubtful; see the notes after them.", "values": {"electron_mass_mₑ": "over 50", "electron_masses_by_direction_mₑ": {"at 5° from c": "over 50", "at 5° from the normal to the bc plane": "over 50", "along b": "over 50"}, "electron_density_of_states_mass_mₑ": 31, "effective_density_of_conduction_states_at_300_K_per_cm3": 4.2e+21, "conduction_bottom_at": "zone-boundary point k = (0.5, 0.5, 0)", "distance_to_the_next_conduction_band_of_its_spin_eV": 0.3, "distance_to_the_conduction_bottom_of_the_other_spin_eV": 0.77, "hole_mass_mₑ": 29, "hole_masses_by_direction_mₑ": {"at 2° from a": 22, "along b": 26, "at 2° from the normal to the ab plane": 50}, "hole_density_of_states_mass_mₑ": 14, "effective_density_of_valence_states_at_300_K_per_cm3": 1.3e+21, "valence_top_at": "zone-boundary point k = (0, 0, 0.5)", "distance_to_the_next_valence_band_of_its_spin_eV": 0.08, "distance_to_the_valence_top_of_the_other_spin_eV": 2.93}, "structure": {"cell": {"a": 8.039, "b": 5.396, "c": 8.905, "beta": 94.3}, "sites": [["Tl", "2a", 0, 0, 0], ["Np", "2c", 0, 0, 0.5], ["S", "4i", 0.4085, 0, 0.7218], ["O", "4i", 0.2949, 0, 0.579], ["O", "4i", 0.3215, 0, 0.8582], ["O", "8j", 0.0151, 0.2752, 0.7141]], "relaxed_in": "r²SCAN", "starting_structure": "a calculated one from the Alexandria database"}, "ground_state": {"method": "r²SCAN", "program": "dft", "energy_above_hull_meV_per_atom": 0, "magnetic_order": "ferromagnetic", "kind_of_order_is_decided_in_this_method": false}, "notes_on_the_results": {"notes": ["The conduction band comes within 0.02 eV of its bottom at the zone-boundary point k = (0, 0, 0.5) too.", "Electrons, whose edge lies at the zone-boundary point k = (0.5, 0.5, 0): 680 mₑ at 5° from c, 2400 at 5° from the normal to the bc plane and 4000 along b, with a harmonic mean of 1400. Their band comes within 0.02 eV of that edge at the zone-boundary point k = (0, 0, 0.5), where the gap counts as direct. Their density-of-states mass, that of one band with both spins which would hold as many carriers as all their valleys do, is 30.5 mₑ. At the edge's own wavevector, the next band of its spin lies 0.30 eV higher. Among the states within 0.1 eV of the edge, that vertical distance is no smaller. The other spin's edge lies about 0.77 eV higher.", "The gap of these bands, 1.86 eV, is well under HSE06's, 3.86, so their edges may be other states than the real ones, or have other shapes.", "The remaining notes are on the crystal's structure and ground state.", "The crystal's relaxation began in space group P-3m1 with 12 atoms in the primitive cell, and didn't keep that symmetry."], "on_the_method": {"known_error": "We have no test on magnets or on bands as narrow as its electrons' and holes', whose masses depend strongly on the functional, and whose real carriers often hop as small polarons."}}, "run_times": {"this_property": ["r²SCAN single point with band energies, 5 runs (12 atoms, 243 k-points, spin-polarised): from 32 s (bands at 2 k-points) to 90 s (bands at 320 k-points) on 16 vCPUs (Intel Xeon), summing to 4.8 min.", "BoltzTraP2, band interpolation and Boltzmann transport (12 atoms, 7 bands, 93 irreducible k-points): 6 s on 4 vCPUs (Intel Xeon).", "Together these used 77 vCPU-minutes."]}}